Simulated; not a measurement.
{"formula": "Cs2LaCeSe4", "space_group": "P-3m1", "property": "orbital make-up of the electronic states", "method": {"name": "r²SCAN+rVV10, with Löwdin's projections of the states", "program": "our DFT code", "known_error": "In our tests on 61 crystals, our DFT code and VASP agreed within 0.05 eV on a centre and 1 point on a share nine times in ten, but another choice of orbitals often changes a share by 10 to 60% of itself, and typically moves a centre by 0.1 eV, or by 0.3 for an early metal's d and 0.7 for a metal's p."}, "notes": ["Our DFT code projects the states on free atoms' orbitals, made orthogonal by Löwdin's method, and our own script averages over energy, so counts and shares are approximate.", "A shell's centre is the mean energy of the middle 80% of its filled states, over all its element's atoms, and its marks are the means around their 10% and 90% points. Its count includes its share of the bonds, so a formally empty shell has one too.", "Energies are from the valence-band top, and states are counted down to −12 eV, or −17 for Cs 5p, La 5d, Ce 5d and Se 4p. A shell may have gaps between its marks, so its centre is a mean and needn't be a level. Weight in a distant band can pull a mark far out, and the centre too.", "The shares of the highest filled and the lowest empty state are means over any states that are degenerate with them. Those within 0.3 eV can differ, since a flatter band nearby can outweigh that state.", "The rest of the states lies in shells that aren't named, such as most elements' outer s, or in no orbital, as between the atoms. Most metals' empty p shells aren't projected on, so their neighbours' counts and shares take in part of that weight.", "The empty d shell of Cs isn't projected on, so the other atoms' shares take in part of that weight.", "The d shells of La and Ce are wide enough to take in part of the neighbours' states, so their weight in the filled states can be too high.", "The f shell of La is empty in the free atom, so its count is mixed in from other states, and its weight in the filled states depends much on the projection.", "These states are calculated without spin–orbit coupling, which would split Ce 4f, Cs 5p and Se 4p.", "The remaining notes are on the crystal's structure and ground state.", "r²SCAN leaves the 4f electron of trivalent Ce at the Fermi level, which can make an insulator a metal. A partly filled 4f shell has several states in r²SCAN, and a calculation can end in one that is up to 0.1 eV per atom above the lowest.", "r²SCAN+rVV10 can choose the wrong magnetic order, or give one to a crystal that really has none."], "caution": "The crystal's structure or ground state is in some doubt; see the notes after the results.", "structure": {"cell": {"a": 4.427, "c": 16.613}, "sites": [["Cs", "2d", "1/3", "2/3", 0.2511], ["La", "1a", 0, 0, 0], ["Ce", "1b", 0, 0, 0.5], ["Se", "2d", "1/3", "2/3", 0.5953], ["Se", "2d", "1/3", "2/3", 0.9024]], "relaxed_in": "r²SCAN+rVV10", "starting_structure": "a calculated one from the Open Quantum Materials Database"}, "values": {"filled_shells": {"Cs 5p": {"electrons_per_atom": 6.0, "centre_eV": -9.36, "lower_mark_eV": -9.7, "upper_mark_eV": -9.2}, "La 5d": {"electrons_per_atom": 1.7, "centre_eV": null, "lower_mark_eV": null, "upper_mark_eV": -2.3}, "La 4f": {"electrons_per_atom": 0.2, "centre_eV": -2.04, "lower_mark_eV": -2.8, "upper_mark_eV": -1.7}, "Ce 5d": {"electrons_per_atom": 1.7, "centre_eV": null, "lower_mark_eV": null, "upper_mark_eV": -2.3}, "Ce 4f": {"electrons_per_atom": 1.2, "centre_eV": -0.23, "lower_mark_eV": -2.0, "upper_mark_eV": 0.0}, "Se 4p": {"electrons_per_atom": 4.8, "centre_eV": -2.53, "lower_mark_eV": -3.4, "upper_mark_eV": -1.8}}, "shares_within_0.3_eV_of_the_valence_band_top_percent": {"Ce 4f": 99}, "shares_within_0.3_eV_of_the_conduction_band_bottom_percent": {"Ce 4f": 82, "Ce 5d": 6, "La 5d": 5, "Se 4p": 2, "the rest": 5}, "shares_of_the_highest_filled_state_percent": {"Ce 4f": 100}, "shares_of_the_lowest_empty_state_percent": {"La 5d": 40, "Ce 5d": 29, "Se 4p": 5, "the rest": 27}}, "ground_state": {"method": "r²SCAN+rVV10", "program": "our DFT code", "energy_above_hull_meV_per_atom": 0, "magnetic_order": "antiferromagnetic", "kind_of_order_is_decided_in_this_method": false}, "notes_on_the_results": {"notes": ["Part of La 5d lies far down, among the s bands, which pull its lower mark down to −11.3 eV, and can pull its centre too, which comes out at −3.55 eV, so neither is given as a value.", "Part of Ce 5d lies far down, among the s bands, which pull its lower mark down to −11.5 eV, and can pull its centre too, which comes out at −3.59 eV, so neither is given as a value.", "The highest energy at which Cs 5p holds most of the states is −9.09 eV, and the next band begins 5.20 eV above that.", "The remaining notes are on the crystal's structure and ground state.", "The magnetic order is undecided, since the lowest states are too close to rank with confidence.", "Beside the open 4f shell of trivalent Ce, the gap in r²SCAN+rVV10 usually opens at the 4f levels, and one of this size was typically a third of HSE06's in our tests."]}, "run_times": {"this_property": ["Our DFT code, r²SCAN+rVV10 single point with density of states (16 atoms, 84 k-points, 416-point k-mesh for the density of states, spin-polarised): 3.9 min on 16 vCPUs (Intel Xeon)."]}}